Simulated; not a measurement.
{"material": "amorphous SiO₂/largely crystalline HfO₂ with an oxide layer of 75% Mg and 25% Li", "family": "dipole layers between amorphous silica and largely crystalline hafnia", "design": {"dopant": "Mg", "codopant": "Li", "share": 25}, "added_cations_1e14_per_cm2": {"Li": 1.81, "Mg": 5.44}, "method": "Learned potentials made this structure. NEP89 quenched the two films, and PET-MAD relaxed them, and then, with every mass set to 25 u, melted the middle of the stack at 5000 K, held it at 3200 K for 4.5 ps, cooled it to 1400 K in 9 ps and then to 100 K, and relaxed it. r²SCAN at 500 eV (PAW, Γ point, dipole correction) then relaxed it for up to 12 steps, towards 0.12 eV/Å. Atoms tagged 0 stayed where the potentials put them, and those tagged 2 moved as one body. The undoped stacks' and crystalline oxides' values were calculated beforehand in the DFT code, with the same PAW files. A threshold shift is the vacuum step of a blank, which is the same stack with a layer of HfO₂, less this stack's.", "check_against_measurements": "This method missed its check: for six elements, differences between mean shifts were 0.32 V off, where 0.25 was allowed and predicting no change gives 0.44. That supports a large change's direction, and not its size. The other quantities are unchecked. No measured shift was compared for Li.", "limits": "There is no silicon channel, gate metal or fixed charge, and the layer was put at the interface by hand. The potentials have no explicit long-range electrostatics. PET-MAD's energies favour large dipoles more than r²SCAN's do, so it probably exaggerates differences between layers. The slab's free faces can set its gap. The melt's height is fixed by an assumed volume for each oxide, which the added thickness mostly repeats.", "note": "This is one small glass. Its step scatters from glass to glass by 0.6 to 1.2 V, depending on the layer, so only the mean of many is a prediction. A state's shares are as the DFT code divides it among the atoms, and another division would give other shares.", "zero_of_the_shifts": "The blank only adds HfO₂ to HfO₂, which should shift nothing, yet its vacuum step lies 0.26 ± 0.05 V from that of the stack with no layer, for an unknown cause. So the zero of these shifts is unsure by about that much, and those from the blank were mostly more negative than the measured ones.", "threshold_shift_of_all_cells_V": {"mean": -0.521, "standard_error": 0.086, "cells": 126, "mean_from_the_stack_with_no_layer": -0.262}, "r2SCAN": {"vacuum_step_hafnia_less_silica_eV": -2.029, "slab_gap_eV": 3.283, "highest_filled_state_shares": {"O": 0.95, "Si": 0.03, "Hf": 0.0, "Mg": 0.02, "Li": 0.0}, "lowest_empty_state_shares": {"O": 0.4, "Si": 0.0, "Hf": 0.59, "Mg": 0.0, "Li": 0.0}, "threshold_shift_V": 0.167, "largest_force_left_eV_per_angstrom": 0.089, "dopants": {"Li": {"effective_coordination_number": 3.52, "oxygen_bond_angstrom": 1.923, "share_of_its_oxygens_on_Si": 0.5, "share_of_its_oxygens_on_Hf": 0.5}, "Mg": {"effective_coordination_number": 4.02, "oxygen_bond_angstrom": 2.034, "share_of_its_oxygens_on_Si": 0.55, "share_of_its_oxygens_on_Hf": 0.59}}, "Si_O_Si_bridges": 38, "oxygens_on_one_Si": 20, "O_O_bonds": 0}, "structure_from_the_learned_potentials": {"cell_angstrom": [10.5, 10.5, 28.0], "elements": "O O O O Si O Si O O O O O Si O O Si Si Si O Si Si O O O Si O Si O O Si O O O Si O O O O O Si Si O O Si O O O O O Si Si O O O O O O Si Si O Si O O O Si Si O O Si O O Si O Hf Hf O O O O O O O O O O O O Hf O O Hf Hf O O O Hf Hf O O Hf O Hf Hf O Hf Hf Hf Hf O O Hf O Hf O O O O O O O O O O Hf O O O O Hf Hf Hf Hf O O O O Hf O Hf O O Hf O O Mg Mg Mg O Li Li O Mg O Mg O O O O Mg", "tags": "010011110010000101000110111100010010000011101100100010111111000110101101212112222211122112221222111211121121112222121111211121222112122222212111111111111111111", "positions_angstrom": [[7.958, 3.794, 7.82], [6.36, 8.615, 10.158], [5.118, 6.359, 5.52], [9.864, 5.05, 6.269], [1.904, 8.391, 10.166], [1.208, 3.399, 10.327], [2.562, 3.489, 11.397], [4.656, 1.78, 14.191], [9.252, 0.925, 7.971], [0.346, 1.408, 5.838], [5.199, 2.706, 17.172], [6.62, 9.999, 7.834], [1.799, 3.466, 8.782], [5.679, 4.941, 7.608], [5.818, 0.955, 5.661], [8.394, 7.134, 13.572], [1.825, 1.175, 6.516], [6.852, 7.354, 11.012], [1.164, 7.209, 6.727], [4.845, 2.131, 6.211], [5.746, 4.946, 5.976], [6.398, 3.408, 9.884], [5.372, 4.337, 13.627], [1.703, 10.051, 6.521], [0.412, 10.335, 11.638], [5.516, 6.396, 11.18], [7.328, 8.896, 15.51], [8.764, 3.015, 11.24], [5.318, 7.782, 7.849], [0.31, 5.913, 7.301], [3.46, 8.271, 6.175], [0.776, 1.136, 12.493], [8.858, 8.914, 9.0], [5.643, 9.071, 8.783], [3.055, 7.427, 10.833], [2.117, 8.838, 8.6], [7.311, 4.863, 5.511], [4.976, 3.59, 5.459], [1.847, 2.175, 7.804], [2.095, 8.552, 7.001], [9.468, 7.52, 9.565], [7.357, 7.748, 12.504], [6.344, 2.208, 12.1], [9.296, 1.217, 6.342], [9.84, 6.431, 13.324], [3.381, 3.437, 9.194], [4.357, 10.012, 9.101], [9.771, 6.56, 8.326], [8.225, 6.771, 10.349], [6.4, 3.652, 8.292], [5.002, 7.804, 6.249], [8.697, 2.614, 5.766], [0.43, 7.66, 10.275], [8.28, 0.032, 5.792], [10.098, 0.302, 10.306], [6.948, 2.521, 14.662], [3.432, 4.91, 11.312], [8.859, 0.088, 9.314], [6.036, 4.082, 17.663], [10.132, 9.244, 12.479], [6.719, 10.214, 6.196], [3.318, 1.574, 5.938], [5.481, 2.404, 7.722], [7.587, 0.925, 10.024], [5.791, 2.798, 13.51], [8.514, 4.124, 6.323], [1.854, 9.739, 11.052], [6.064, 8.851, 5.572], [7.405, 2.368, 10.849], [4.778, 10.107, 16.529], [1.253, 4.799, 8.033], [3.937, 6.398, 11.751], [6.142, 2.456, 20.717], [9.053, 9.462, 18.39], [7.607, 2.454, 22.109], [0.259, 9.457, 17.324], [9.919, 2.778, 16.657], [0.889, 5.956, 20.72], [0.889, 9.461, 20.716], [0.892, 2.459, 20.726], [8.865, 9.469, 20.519], [3.653, 7.71, 22.476], [1.539, 5.957, 17.93], [7.68, 1.499, 17.047], [7.19, 10.446, 15.003], [6.459, 4.202, 22.539], [3.616, 9.47, 20.52], [1.304, 0.61, 16.337], [10.145, 4.087, 18.854], [3.651, 4.208, 22.486], [5.029, 7.704, 21.01], [7.612, 5.953, 22.108], [9.651, 5.908, 16.69], [1.214, 7.709, 22.529], [8.867, 2.457, 20.527], [5.023, 0.706, 21.009], [5.546, 5.979, 14.856], [3.869, 6.075, 16.196], [7.696, 8.934, 17.107], [10.273, 0.709, 21.011], [4.901, 0.734, 18.97], [5.741, 1.147, 15.833], [4.115, 9.447, 18.252], [6.464, 7.704, 22.535], [3.544, 6.124, 18.23], [9.726, 5.064, 14.778], [7.612, 9.458, 22.106], [3.494, 2.195, 18.349], [6.288, 5.03, 16.428], [6.126, 7.897, 15.187], [2.361, 5.956, 22.106], [6.139, 9.456, 20.72], [2.36, 2.458, 22.114], [8.899, 4.208, 22.483], [2.68, 4.022, 18.497], [1.208, 0.706, 22.538], [8.677, 8.313, 14.716], [10.074, 0.332, 15.254], [1.16, 4.876, 15.36], [9.856, 0.77, 18.9], [8.898, 0.706, 22.484], [2.521, 8.151, 17.961], [9.523, 3.236, 14.053], [1.053, 4.106, 17.247], [6.456, 0.706, 22.535], [4.888, 7.654, 18.857], [3.65, 0.709, 22.482], [1.211, 4.21, 22.541], [10.276, 7.709, 21.007], [8.769, 1.771, 15.219], [0.655, 7.454, 17.032], [10.275, 4.206, 21.015], [7.685, 5.869, 14.346], [8.866, 5.959, 20.523], [8.904, 7.71, 22.476], [3.619, 5.954, 20.523], [2.36, 9.461, 22.104], [3.616, 2.461, 20.528], [5.024, 4.203, 21.014], [9.827, 7.66, 18.842], [6.14, 5.952, 20.724], [8.836, 2.495, 18.391], [2.128, 2.414, 16.726], [5.034, 4.614, 18.814], [3.973, 1.362, 9.681], [10.446, 2.88, 12.154], [8.877, 5.693, 18.519], [3.433, 2.104, 11.446], [1.5, 9.5, 18.885], [4.665, 4.539, 9.969], [1.175, 7.728, 15.188], [0.105, 9.137, 14.276], [2.245, 0.205, 14.804], [2.447, 6.279, 14.718], [2.486, 0.378, 18.157], [3.887, 6.605, 13.364], [1.791, 3.52, 12.812], [7.504, 4.022, 18.385], [2.6, 1.535, 13.293]]}, "structure_after_r2SCAN": {"cell_angstrom": [10.5, 10.5, 28.0], "elements": "O O O O Si O Si O O O O O Si O O Si Si Si O Si Si O O O Si O Si O O Si O O O Si O O O O O Si Si O O Si O O O O O Si Si O O O O O O Si Si O Si O O O Si Si O O Si O O Si O Hf Hf O O O O O O O O O O O O Hf O O Hf Hf O O O Hf Hf O O Hf O Hf Hf O Hf Hf Hf Hf O O Hf O Hf O O O O O O O O O O Hf O O O O Hf Hf Hf Hf O O O O Hf O Hf O O Hf O O Mg Mg Mg O Li Li O Mg O Mg O O O O Mg", "tags": "010011110010000101000110111100010010000011101100100010111111000110101101212112222211122112221222111211121121112222121111211121222112122222212111111111111111111", "positions_angstrom": [[7.958, 3.794, 7.82], [6.343, 8.605, 10.157], [5.118, 6.359, 5.52], [9.864, 5.05, 6.269], [1.885, 8.382, 10.152], [1.179, 3.391, 10.314], [2.495, 3.487, 11.41], [4.549, 1.705, 14.11], [9.252, 0.925, 7.971], [0.346, 1.408, 5.838], [5.1, 2.604, 17.074], [6.62, 9.999, 7.834], [1.799, 3.466, 8.782], [5.679, 4.941, 7.608], [5.818, 0.955, 5.661], [8.281, 7.051, 13.506], [1.825, 1.175, 6.516], [6.809, 7.309, 10.958], [1.164, 7.209, 6.727], [4.845, 2.131, 6.211], [5.746, 4.946, 5.976], [6.391, 3.401, 9.881], [5.272, 4.253, 13.542], [1.703, 10.051, 6.521], [0.378, 10.322, 11.601], [5.474, 6.334, 11.099], [7.208, 8.809, 15.415], [8.695, 2.989, 11.283], [5.318, 7.782, 7.849], [0.31, 5.913, 7.301], [3.46, 8.271, 6.175], [0.735, 1.111, 12.478], [8.858, 8.914, 9.0], [5.643, 9.071, 8.783], [3.045, 7.423, 10.8], [2.117, 8.838, 8.6], [7.311, 4.863, 5.511], [4.976, 3.59, 5.459], [1.847, 2.175, 7.804], [2.095, 8.552, 7.001], [9.455, 7.513, 9.562], [7.246, 7.697, 12.468], [6.259, 2.112, 12.033], [9.296, 1.217, 6.342], [9.725, 6.373, 13.197], [3.378, 3.422, 9.19], [4.357, 10.012, 9.101], [9.771, 6.56, 8.326], [8.204, 6.752, 10.326], [6.4, 3.652, 8.292], [5.002, 7.804, 6.249], [8.697, 2.614, 5.766], [0.42, 7.642, 10.272], [8.28, 0.032, 5.792], [10.116, 0.328, 10.261], [6.841, 2.432, 14.581], [3.362, 4.899, 11.292], [8.856, 0.083, 9.299], [5.915, 3.981, 17.568], [10.041, 9.232, 12.39], [6.719, 10.214, 6.196], [3.318, 1.574, 5.938], [5.481, 2.404, 7.722], [7.581, 0.901, 10.01], [5.691, 2.713, 13.428], [8.514, 4.124, 6.323], [1.828, 9.715, 11.063], [6.064, 8.851, 5.572], [7.36, 2.332, 10.827], [4.668, 10.002, 16.425], [1.253, 4.799, 8.033], [3.905, 6.375, 11.695], [5.963, 2.354, 20.612], [8.899, 9.354, 18.286], [7.428, 2.352, 22.005], [0.089, 9.379, 17.207], [9.961, 2.46, 16.62], [0.71, 5.854, 20.615], [0.711, 9.359, 20.612], [0.713, 2.358, 20.622], [8.686, 9.368, 20.414], [3.474, 7.608, 22.371], [1.41, 5.874, 17.824], [7.57, 1.411, 16.947], [7.076, 10.354, 14.899], [6.28, 4.1, 22.434], [3.437, 9.369, 20.416], [1.087, 0.636, 16.277], [9.993, 3.991, 18.739], [3.473, 4.106, 22.382], [4.85, 7.603, 20.906], [7.433, 5.851, 22.004], [9.539, 5.757, 16.585], [1.036, 7.607, 22.424], [8.689, 2.355, 20.423], [4.844, 0.605, 20.904], [5.452, 5.892, 14.771], [3.758, 5.961, 16.116], [7.531, 8.845, 17.019], [10.094, 0.607, 20.907], [4.739, 0.632, 18.87], [5.628, 1.044, 15.74], [3.943, 9.366, 18.121], [6.286, 7.602, 22.43], [3.401, 6.03, 18.137], [9.657, 5.014, 14.657], [7.433, 9.356, 22.001], [3.372, 2.134, 18.236], [6.182, 4.954, 16.356], [6.011, 7.81, 15.082], [2.183, 5.854, 22.001], [5.96, 9.354, 20.616], [2.181, 2.356, 22.009], [8.72, 4.106, 22.378], [2.509, 3.934, 18.46], [1.029, 0.604, 22.433], [8.573, 8.211, 14.663], [9.926, 0.204, 15.102], [1.069, 4.791, 15.283], [9.704, 0.65, 18.826], [8.72, 0.604, 22.379], [2.352, 8.081, 17.85], [9.445, 3.158, 14.051], [0.944, 4.01, 17.152], [6.277, 0.605, 22.43], [4.722, 7.573, 18.756], [3.471, 0.607, 22.378], [1.032, 4.108, 22.436], [10.098, 7.607, 20.902], [8.656, 1.646, 15.128], [0.532, 7.379, 16.93], [10.097, 4.104, 20.91], [7.588, 5.774, 14.264], [8.687, 5.857, 20.418], [8.725, 7.608, 22.371], [3.44, 5.852, 20.418], [2.182, 9.359, 21.999], [3.438, 2.359, 20.424], [4.845, 4.101, 20.909], [9.662, 7.551, 18.717], [5.961, 5.85, 20.619], [8.734, 2.382, 18.291], [2.102, 2.381, 16.606], [4.884, 4.496, 18.706], [3.945, 1.351, 9.695], [10.394, 2.84, 12.127], [8.718, 5.592, 18.399], [3.367, 2.109, 11.462], [1.338, 9.454, 18.784], [4.659, 4.494, 10.005], [1.053, 7.605, 15.086], [0.02, 9.046, 14.18], [2.103, 0.188, 14.808], [2.362, 6.172, 14.62], [2.322, 0.328, 18.055], [3.852, 6.568, 13.31], [1.701, 3.541, 12.812], [7.372, 3.891, 18.297], [2.538, 1.491, 13.286]]}, "run_times": ["melt and quench of 2 cells with the learned potential PET-MAD, 64 runs (159 atoms): 2,486 to 4,878 s each on 4 vCPUs (AMD EPYC, Intel Xeon).", "r²SCAN relaxation, 127 runs (159 atoms): 87 to 1,360 s each on 16 vCPUs (AMD EPYC, Intel Xeon).", "HSE06 single point, 4 runs (159 atoms): 569 to 758 s each on 16 vCPUs (Intel Xeon)."]}